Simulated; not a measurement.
{"property": "XPS core-level shifts at a defect", "host": "Hf₀.₅Zr₀.₅O₂ in hafnia's polar orthorhombic form, with Hf and Zr in alternate (001) planes", "formula": "HfZrO4", "space_group": "Pc", "defect": "a vacancy of O next to an interstitial H", "symbol": "v_O–H_i(+1)", "charge": 1, "series": ["Core-level shifts of the host's atoms around an interstitial guest next to a vacancy of O in Hf₀.₅Zr₀.₅O₂ in hafnia's polar orthorhombic form, with Hf and Zr in alternate (001) planes"], "method": "Every value is calculated by DFT, and not measured, in the plane-wave PAW program VASP 6.6.1. The cell has 144 sites, on a lattice from r²SCAN in our DFT code, with one mean-value k-point, a cutoff of 410 eV and the PAW files H, Hf_sv_GW, O and Zr_sv. The start is the lowest state of this charge in an earlier search of many sites, shapes and spins, in r²SCAN and HSE06. Its relaxation is in the meta-GGA r²SCAN, as a closed shell. That state's bonds, charges and core levels are used to choose at most three atoms, within 5.5 Å of the defect. On that structure, r²SCAN, the screened hybrid HSE06 and the GGA PBEsol give each one's binding energy as the difference of two total energies (ΔSCF), without and with a whole core hole. Its electron leaves the cell, the valence electrons relax, and the atoms and the other core electrons are held. The hole has no spin, and there is no spin–orbit coupling. Such an energy holds a constant of the PAW file, so only its shift is given, from a reference in the same supercell. Our own code aligns each cell with the perfect one by its far atoms' core levels, and takes out the potential of a charged defect's images, as Kumagai and Oba's point charges (Phys. Rev. B 89, 195205) in the crystal's calculated static permittivity. Bader charges are from critic2, with the smooth valence density summed in the whole density's basins, so they can differ from all-electron ones. The warm-ups start from neutral atoms' density, which in a charged cell draws a harmless warning from VASP's mixer (BRMIX).", "definitions": "A positive shift is to a higher binding energy. It's that between two peaks of one sample, with one Fermi level, in the limit of few defects. A defect that moves the Fermi level also moves all the peaks together, which isn't counted. A charged defect's own potential is counted, with no screening by free carriers or by a nearby defect of the other sign. The initial-state part is from the Kohn–Sham core level in the ground state, and the screening part is the rest, which is negative where the electrons screen the hole better than at the reference. The final state is the one that an SCF with a closed shell reached, and there are no satellites, widths or intensities. Few atoms lie beside a dilute defect, so a shift doesn't show that its peak could be seen. A small v is a vacancy.", "lab_check": "This method missed its lab check, whose mark was a mean miss of 25%. On 36 shifts of a host's atom with one or two known bonds changed, r²SCAN's mean miss was 0.63 eV, or 56% of the measured shifts' mean size (59% in HSE06 and 52% in PBEsol). Of the 34 that were measured at 0.3 eV or more, it gave 33 the right sign and 1 almost no shift, but it gave the smaller shift of Si–H in silicon the wrong sign. All are lines of O, C, Si, Ge or As, so no metal's line was checked, and none was measured at a lone defect in a bulk crystal. They are of the same bond at a surface, at an interface or in a film, where its strain, screening and charge differ. Our shift was too large in 13 of the 14 where our defect was charged (mostly O–H), and too small in 15 of the 22 where it was neutral. On 6 shifts between two forms of a guest, mostly in heavily doped or implanted samples, r²SCAN's mean miss was 2.55 eV (89%), with every sign right. Most of that miss is from two shifts in SiO₂ between forms of opposite charge, which it made about 2.5 times too large.", "known_error": "In our tests in r²SCAN, a cell about twice as large moved 35 shifts at 16 charged defects by a mean 0.02 eV (1.5% of their mean size) and at most 0.08, and 12 shifts at 6 neutral ones by a mean 0.04 eV (6%) and at most 0.15, at a deep defect in silicon. A cutoff of 600 eV with harder PAW files for the light elements moved 20 shifts by a mean 0.01 eV (0.7%). Like atoms' core levels in the perfect cells differ by up to 0.04 eV, and mostly by under 0.01, so a shift of under 0.1 eV means little. Searching 61 defects again, with three times the random moves, found a lower state at 7 of their 183 stable charges (4%).", "notes": ["The H fills the vacancy, so this is simply H on that site.", "H has no core level.", "In our tests on a few gas molecules, this PAW file for Hf, with its frozen core, made Hf 4f shifts from the HfO₂ molecule's line about 0.3 eV (19%) larger than all-electron ΔSCF's in PySCF."], "lines": [{"line": "Hf 4f", "atom": "Hf2", "which": "the Hf whose bonds the defect changes most, or one of several such, which is on or near a site of its own, 2.1 Å from the nearest part of the defect", "neighbours_in_r²SCAN": "1 H at 2.10 Å and 6 O at 2.10 to 2.20 Å", "Bader_charge_in_r²SCAN_e": 2.61, "against": "the line of Hf in the perfect crystal", "shift_eV": {"r²SCAN": 0.31, "HSE06": 0.32, "PBEsol": 0.29}, "agreement_between_methods": "The three methods agree on the sign. They span 0.03 eV, or 10% of their mean size.", "parts_in_r²SCAN_eV": {"initial_state": 0.37, "screening": -0.06}, "alignment_and_images_included_in_r²SCAN_eV": 0.11, "reference_sites_in_r²SCAN": [{"neighbours": "7 O at 2.04 to 2.25 Å", "Bader_charge_e": 2.66}]}, {"line": "O 1s", "atom": "O5", "which": "of the O at and around the defect, the one with the largest initial-state shift, which is on or near a site of its own, 2.4 Å from the nearest part of the defect", "neighbours_in_r²SCAN": "2 Hf at 2.10 to 2.31 Å and 2 Zr at 2.17 to 2.23 Å", "Bader_charge_in_r²SCAN_e": -1.35, "against": "the line of O on the same kind of site in the perfect crystal", "shift_eV": {"r²SCAN": 0.28, "HSE06": 0.29, "PBEsol": 0.26}, "shift_from_the_mean_line_of_all_its_sites_eV": {"r²SCAN": 0.5, "HSE06": 0.53, "PBEsol": 0.49}, "agreement_between_methods": "The three methods agree on the sign. They span 0.03 eV, or 11% of their mean size.", "parts_in_r²SCAN_eV": {"initial_state": 0.32, "screening": -0.04}, "alignment_and_images_included_in_r²SCAN_eV": 0.11, "reference_sites_in_r²SCAN": [{"share": 0.25, "neighbours": "2 Hf at 2.12 to 2.24 Å and 2 Zr at 2.15 to 2.26 Å", "Bader_charge_e": -1.34, "shift_from_the_mean_eV": 0.21}, {"is_this_atom's": true, "share": 0.25, "neighbours": "2 Hf at 2.13 to 2.25 Å and 2 Zr at 2.13 to 2.26 Å", "Bader_charge_e": -1.34, "shift_from_the_mean_eV": 0.23}, {"share": 0.25, "neighbours": "2 Hf at 2.04 to 2.13 Å and 1 Zr at 2.17 Å", "Bader_charge_e": -1.32, "shift_from_the_mean_eV": -0.22}, {"share": 0.25, "neighbours": "2 Zr at 2.04 to 2.16 Å and 1 Hf at 2.13 Å", "Bader_charge_e": -1.32, "shift_from_the_mean_eV": -0.22}]}, {"line": "Zr 3d", "atom": "Zr4", "which": "the Zr whose bonds the defect changes most, or one of several such, which is on or near a site of its own, 2.3 Å from the nearest part of the defect", "neighbours_in_r²SCAN": "6 O at 2.03 to 2.23 Å and 1 H at 2.26 Å", "Bader_charge_in_r²SCAN_e": 2.63, "against": "the line of Zr in the perfect crystal", "shift_eV": {"r²SCAN": 0.15, "HSE06": 0.15, "PBEsol": 0.13}, "agreement_between_methods": "The three methods agree on the sign. They span 0.02 eV, or 14% of their mean size.", "parts_in_r²SCAN_eV": {"initial_state": 0.21, "screening": -0.06}, "alignment_and_images_included_in_r²SCAN_eV": 0.11, "reference_sites_in_r²SCAN": [{"neighbours": "7 O at 2.04 to 2.26 Å", "Bader_charge_e": 2.67}]}], "structure_in_r²SCAN": {"shape": "One H lies on a 3-fold site of O, with 2 Hf at 2.10 to 2.26 Å, 1 Zr at 2.26 Å and 1 O at 2.46 Å. The empty site of O is of kind 3 of 4, which has 2 Hf at 2.04 to 2.14 Å and 1 Zr at 2.17 Å in the perfect crystal.", "largest_force_eV_per_Å": 0.03, "triplet_above_the_closed_shell_at_this_structure_and_k_point_eV": 4.6, "nearest_and_most_shifted_atoms": {"columns": "atom, x, y and z (Å from the defect's middle), Bader charge (e), and initial-state shift (eV; Hf 4f, O 1s and Zr 3d) from its own site in the perfect crystal, or for one of the defect's own atoms from its reference", "rows": ["H1 0.007 0.021 -0.007 -0.64 –", "Hf2 0.933 1.750 0.739 +2.61 +0.37", "Hf3 -1.820 -1.073 0.758 +2.61 +0.20", "Zr4 0.596 -1.069 -1.897 +2.63 +0.21", "O5 -0.698 -2.273 -0.543 -1.35 +0.32", "O6 2.540 0.622 -0.024 -1.32 +0.28", "O7 -2.589 0.630 -0.005 -1.32 +0.22", "O8 -0.654 2.596 -0.523 -1.35 +0.24", "O9 -1.195 -0.015 2.459 -1.32 +0.21", "O10 -1.193 -0.052 -2.526 -1.32 +0.17", "O11 1.912 -2.007 -0.542 -1.34 +0.21", "O12 1.409 0.662 2.486 -1.32 +0.16", "O13 1.402 0.674 -2.547 -1.32 +0.16", "O14 -0.497 -2.390 1.975 -1.34 +0.17", "Zr15 -2.062 1.652 -1.831 +2.67 +0.11", "O16 -0.479 2.674 1.997 -1.33 +0.14", "O17 2.141 3.024 1.968 -1.33 +0.30", "O18 -3.131 -2.038 1.997 -1.32 +0.28", "O19 2.143 -2.020 -3.106 -1.33 +0.25"]}, "primitive_cell_Å": ["0.0000 5.0511 0.0000", "-0.0077 0.0000 5.0781", "5.2654 0.0000 -0.0080"], "supercell_matrix": [[-2, 1, -1], [1, -2, -1], [-1, -2, 1]], "nearest_image_Å": 12.5}, "run_times": ["r²SCAN relaxation in VASP, with core levels and a triplet's single point (144 atoms): 837 s on 16 vCPUs (AMD EPYC).", "r²SCAN relaxation of the perfect cell in VASP, with core levels (144 atoms): 748 s on 16 vCPUs (AMD EPYC).", "r²SCAN single point in VASP, and its Bader charges in critic2, 2 runs (144 atoms): 243 to 274 s each on 16 vCPUs (AMD EPYC).", "r²SCAN single points without a core hole and with each, in VASP, from a semilocal warm-up, 4 runs (144 atoms): 438 to 1,224 s each on 16 vCPUs (AMD EPYC, Intel Xeon).", "HSE06 single point without a core hole, in VASP, from a semilocal warm-up, 2 runs (144 atoms): 1,276 to 1,597 s each on 16 vCPUs (AMD EPYC, Intel Xeon).", "HSE06 single point with a core hole, in VASP, from a semilocal warm-up, 9 runs (144 atoms): 953 to 1,474 s each on 16 vCPUs (AMD EPYC, Intel Xeon).", "PBEsol single points without a core hole and with each, in VASP, from a semilocal warm-up, 4 runs (144 atoms): 208 to 942 s each on 16 vCPUs (AMD EPYC).", "PBEsol single point without a core hole, in VASP, from a semilocal warm-up (144 atoms): 122 s on 16 vCPUs (AMD EPYC)."]}